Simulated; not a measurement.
{"formula": "PbO2", "space_group": "Pnma", "property": "Seebeck coefficient against doping and temperature", "of": {"carriers": "electrons"}, "method": {"name": "Boltzmann equation at a constant relaxation time, on HSE06's bands with spin–orbit coupling, as our own script fitted them to its levels and r²SCAN's", "program": "The DFT code and BoltzTraP2 26.3.1", "known_error": "In our tests on five undoped semimetals at 300 K, it had the wrong sign in two, and missed the measured coefficients by 8 to 79 μV/K, while it gave another, Fe₂VAl, a false gap of about 1 eV. In later tests with the DFT code on ScAs and WSi₂, whose bands overlap by over 1 eV, it had the right signs, and missed their small coefficients by up to 7 μV/K. Our only test on a doped crystal whose bands overlap by over 0.1 eV in r²SCAN was Cu₃SbSe₄, which is really a semiconductor, and there it missed measured coefficients by up to 370 μV/K."}, "notes": ["BoltzTraP2 interpolated the bands from 178 k-points that symmetry leaves distinct, and misses further points near the edges by about 3 meV.", "The undoped values hang on the gap, and the coefficient above all on the assumption that electrons and holes have the same relaxation time. At 300 K they hold only for a perfect crystal, since a real one's defects can outnumber so few carriers. At 300 K the coefficient can be tens of μV/K off, since the sums count no state over 18 kT from the Fermi level.", "Each mass is that of one parabolic band with as many electrons and the same conductivity or Seebeck coefficient. Those are of the electrons alone, and count the undoped crystal's own among them.", "The values without an axis are for grains of all orientations side by side.", "While one sign of carrier conducts, the coefficient depends on how the relaxation time changes with energy, and not on its length. The second set of values has scattering in proportion to the density of states, which in doped crystals missed measurements by more, nearly always falling short, and sometimes had the wrong sign.", "The highest power factor is sought among the dopings of 10¹⁷ to 10²¹ per cm³ that give the coefficient the carriers' own sign, and leave the Fermi level within 0.5 eV of the gap.", "Doping only moves the Fermi level in the static crystal's bands, which is crude at 10²¹ per cm³. Phonon drag and polarons are left out, and whether the crystal can be so doped or so heated isn't calculated."], "caution": "Some of these results are doubtful; see the notes after them.", "structure": {"cell": {"a": 8.089, "b": 3.512, "c": 5.632}, "sites": [["Pb", "4c", 0.1642, 0.25, 0.1501], ["O", "4c", 0.3641, 0.25, 0.8819], ["O", "4c", 0.39, 0.25, 0.3957]], "relaxed_in": "r²SCAN", "starting_structure": "a calculated one from the Materials Project"}, "values": {"net_doping_per_cm3": [1e+18, 1e+19, 1e+20, 1e+21], "seebeck_coefficient_microvolt_per_K": {"300 K": [-223, -82, -22, null], "600 K": [-296, -147, -44, null], "900 K": [-214, -179, -66, null]}, "seebeck_coefficient_with_scattering_by_density_of_states_microvolt_per_K": {"300 K": [-169, -46, -6, null], "600 K": [-241, -96, -13, null], "900 K": [-175, -126, -24, null]}, "seebeck_coefficient_by_axis_microvolt_per_K": {"a": {"300 K": [-220, -82, -21, null], "600 K": [-291, -146, -43, null], "900 K": [-208, -176, -65, null]}, "b": {"300 K": [-227, -84, -22, null], "600 K": [-300, -149, -45, null], "900 K": [-220, -181, -67, null]}, "c": {"300 K": [-223, -82, -22, null], "600 K": [-297, -146, -43, null], "900 K": [-215, -178, -65, null]}}, "conductivity_over_relaxation_time_1e18_per_ohm_m_s": {"300 K": [0.22, 1.9, 14, null], "600 K": [0.24, 1.8, 14, null], "900 K": [1.0, 2.0, 14, null]}, "conductivity_over_relaxation_time_by_axis_1e18_per_ohm_m_s": {"a": {"300 K": [0.21, 1.7, 12, null], "600 K": [0.22, 1.7, 12, null], "900 K": [0.94, 1.8, 12, null]}, "b": {"300 K": [0.21, 1.9, 14, null], "600 K": [0.24, 1.8, 14, null], "900 K": [1.0, 2.0, 14, null]}, "c": {"300 K": [0.24, 2.1, 15, null], "600 K": [0.26, 2.0, 15, null], "900 K": [1.1, 2.2, 15, null]}}, "undoped_seebeck_coefficient_microvolt_per_K": {"300 K": -721, "600 K": -334, "900 K": -217}, "undoped_seebeck_coefficient_with_scattering_by_density_of_states_microvolt_per_K": {"300 K": -736, "600 K": -309, "900 K": -182}, "undoped_seebeck_coefficient_by_axis_microvolt_per_K": {"a": {"300 K": -684, "600 K": -318, "900 K": -209}, "b": {"300 K": -715, "600 K": -339, "900 K": -222}, "c": {"300 K": -761, "600 K": -341, "900 K": -218}}, "undoped_conductivity_over_relaxation_time_1e18_per_ohm_m_s": {"300 K": 0.00028, "600 K": 0.11, "900 K": 0.96}, "undoped_conductivity_over_relaxation_time_by_axis_1e18_per_ohm_m_s": {"a": {"300 K": 0.00027, "600 K": 0.1, "900 K": 0.87}, "b": {"300 K": 0.00026, "600 K": 0.11, "900 K": 0.95}, "c": {"300 K": 0.0003, "600 K": 0.12, "900 K": 1.0}}, "undoped_carriers_of_each_sign_per_cm3": {"300 K": 1200000000000000.0, "600 K": 5.4e+17, "900 K": 5.2e+18}, "fermi_level_above_the_conduction_band_bottom_eV": {"300 K": [0.01, 0.12, 0.48, null], "600 K": [-0.04, 0.1, 0.48, null], "900 K": [0.01, 0.09, 0.46, null]}, "conductivity_mass_in_electron_masses": {"300 K": [0.13, 0.15, 0.2, null], "600 K": [0.14, 0.16, 0.2, null], "900 K": [0.16, 0.16, 0.21, null]}, "seebeck_mass_in_electron_masses": {"300 K": [0.12, 0.13, 0.15, null], "600 K": [0.13, 0.14, 0.16, null], "900 K": [0.14, 0.14, 0.16, null]}, "highest_power_factor_over_relaxation_time_1e10_W_per_m_K2_s": {"300 K": 1.3, "600 K": 4.0, "900 K": 7.2}, "doping_at_that_power_factor_per_cm3": {"300 K": 4e+18, "600 K": 1e+19, "900 K": 3e+19}, "seebeck_coefficient_at_that_power_factor_microvolt_per_K": {"300 K": -121, "600 K": -124, "900 K": -129}, "gap_of_these_bands_eV": 0.5}, "ground_state": {"method": "r²SCAN", "program": "dft", "energy_above_hull_meV_per_atom": 65, "magnetic_order": "none"}, "notes_on_the_results": {"notes": ["The bands are r²SCAN's, corrected by a fit to HSE06's own levels at 54 k-points. Near the edges the fit misses a point that is left out of it by about 10 meV, on average.", "The bands have a gap of 0.50 eV, against an overlap of 0.11 eV in r²SCAN with spin–orbit coupling. HSE06 was made self-consistent on a thin k-mesh, which can widen a narrow gap by about 0.05 eV.", "Within 0.3 eV of their bottom, the conduction bands have minima at Γ (one valley). Near the valence band's top the fit misses one of HSE06's own levels by 37 meV.", "If the real crystal has a gap, even HSE06 may leave it too narrow or closed, since the structure was relaxed without one, which can move the bonds that set it.", "The undoped crystal's own electrons and holes change the coefficient by 10 μV/K or more up to 10¹⁸ per cm³ at 600 K and up to 10¹⁹ at 900 K, and the second set's often at heavier doping and lower temperature too. Those values hang on the gap, and on giving electrons and holes the same relaxation time.", "A null Seebeck coefficient at one doping is where the Fermi level would lie over 0.5 eV beyond the gap, which wasn't calculated.", "The remaining notes are on the crystal's structure and ground state.", "The crystal lies 65 meV per atom above another structure of this formula, a measured one (COD 9014175) in space group P4_2/mnm.", "The ground state's bands, in r²SCAN, touch or overlap only slightly, and that functional can close a real gap."]}, "run_times": {"this_property": ["r²SCAN+SOC single point with band energies, 7 runs (12 atoms, 336 k-points): from 16 s (bands at 16 k-points) to 35 s (bands at 115 k-points) on 16 vCPUs (AMD EPYC), summing to 2.9 min.", "Gaussian-process model of a hybrid's correction to the bands, 4 runs: 2 s each on 4 vCPUs (AMD EPYC), summing to 8 s.", "HSE06+SOC single point with band energies, 3 runs (12 atoms, 30 k-points, light settings): from 76 s (bands at 12 k-points) to 1.8 min (bands at 18 k-points) on 16 vCPUs (AMD EPYC), summing to 4.5 min.", "BoltzTraP2, band interpolation and Boltzmann transport (12 atoms, 12 bands, 178 irreducible k-points): 14 s on 4 vCPUs (AMD EPYC).", "BoltzTraP2, band interpolation and search for valleys (12 atoms, 12 bands, 178 irreducible k-points): 11 s on 4 vCPUs (AMD EPYC).", "Together these used 2.0 vCPU-hours."]}}